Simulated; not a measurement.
{"formula": "AlTa3N4", "space_group": "Pm-3m", "property": "plasma frequency and Fermi velocity", "method": {"name": "r²SCAN", "program": "The DFT code and BoltzTraP2 26.3.1", "known_error": "In our tests on 28 metals, its plasma frequencies missed the measured ones by 13% in the median and were mostly too high, most of all in the magnets Fe and FeSn, at 1.7 and 2.6 times the measured."}, "notes": ["BoltzTraP2 interpolated the bands from 110 irreducible k-points. The sums over the Fermi surface are at 300 K, without spin–orbit coupling. The plasma frequency is Drude's, unscreened. All electrons are taken to have one mean free path λ, which isn't calculated. Correlations that make electrons heavier are left out."], "values": {"plasma_frequency_eV": 8.9, "rms_fermi_velocity_1e5_m_per_s": 8.44, "resistivity_times_mean_free_path_1e-16_ohm_m2": 5.49}, "structure": {"cell": {"a": 4.356}, "sites": [["Al", "1a", 0, 0, 0], ["Ta", "3c", 0, 0.5, 0.5], ["N", "1b", 0.5, 0.5, 0.5], ["N", "3d", 0.5, 0, 0]], "relaxed_in": "r²SCAN", "starting_structure": "an ordered model of a disordered alloy, made by putting other elements into a structure from the Materials Project or the Crystallography Open Database and relaxing it with the learned potential PET-OMat"}, "ground_state": {"method": "r²SCAN", "program": "dft", "energy_above_hull_meV_per_atom": 570, "magnetic_order": "none"}, "run_times": {"this_property": ["r²SCAN single point with band energies, 3 runs (8 atoms, 9×9×9 k-mesh): from 7 s (bands at 44 k-points) to 17 s (bands at 320 k-points) on 4 vCPUs (AMD EPYC), summing to 32 s.", "BoltzTraP2, band interpolation and Boltzmann transport, 2 runs (8 atoms, 7 bands): 8 s (110 irreducible k-points) and 10 s (44 irreducible k-points) on 4 vCPUs (AMD EPYC).", "Together these used 3.3 vCPU-minutes."]}}